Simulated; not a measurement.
{"formula": "InSb", "space_group": "F-43m", "property": "point defect", "of": {"defect": "Zr on In's site"}, "method": {"name": "DD-RSH-CAM supercell at one k-point, with the atoms relaxed from where r²SCAN+rVV10 left them after a search in PBEsol, and corrected for its size, with r²SCAN+rVV10's changes of energy in a larger supercell of 128 atoms", "program": "VASP 6.6.1, with our DFT code for the band gap and the permittivities, and pydefect 0.10.1 for the correction", "known_error": "Seventeen donors' levels were 0.19 eV from measured ones on average, but the six deeper than 0.1 eV were 0.4 off and the worst 1.7; those tests had no larger supercell and no relaxation in the hybrid."}, "notes": ["Those differ slightly, which adds to the error of any difference between the runs, and can by itself fail a check.", "Charges from +1 to −3 were calculated, in a supercell of 54 atoms whose images lie 13.8 Å apart. There, at one mean-value k-point, away from Γ, VASP relaxed 17 defect structures with PBEsol, and then, with r²SCAN+rVV10, the best at each charge that the defect held. A relaxation stops, often at its first step in the second functional, once it is predicted to gain under 4 meV more in the first or 8 meV in the second, and that gain is counted. One that runs out of steps may have up to 50 meV left. The size correction (after Kumagai and Oba) uses a static permittivity of 16.0, from our DFT code's perturbation theory with r²SCAN. That functional gives this crystal a direct gap of only 0.12 eV, so the permittivity is a rough one, from a coarse k-mesh that avoids the points of high symmetry.", "Where Zr has a partly filled d or f shell, its levels are less sure, since its starting structures and spins are r²SCAN's, and a hybrid too can misplace such a shell.", "A shallow level's depth isn't the hybrid's own, since the model takes its mass and permittivity from the study in r²SCAN.", "The remaining notes are on the crystal's structure and ground state.", "With spin–orbit coupling a gap in r²SCAN+rVV10 is usually too narrow, so it needn't be nearer the real one than the gap without."], "caution": "Some of these results are doubtful; see the notes after them.", "values": {"host_band_gap_eV": 0.4, "stable_charges": [1, 0], "further_charges_may_be_stable": true, "transition_levels": [{"charges": "+1/0", "above_valence_band_eV": 0.4, "below_conduction_band_eV": 0.0, "kind": "shallow donor"}]}, "structure": {"cell": {"a": 6.521}, "sites": [["In", "4a", 0, 0, 0], ["Sb", "4c", 0.25, 0.25, 0.25]], "relaxed_in": "r²SCAN+rVV10", "starting_structure": "a measured one from the Crystallography Open Database"}, "ground_state": {"method": "r²SCAN+rVV10", "program": "our DFT code", "energy_above_hull_meV_per_atom": 0, "magnetic_order": "none"}, "notes_on_the_results": {"notes": ["VASP then relaxed the perfect cell and five of the defect's structures in DD-RSH-CAM, on the same lattice but without dispersion forces. The perfect cell's atoms hardly moved. The valence-band top is the perfect cell's highest level, moved by r²SCAN's step from its k-point to the true top, and the gap of 0.4 eV is DD-RSH-CAM's by our DFT code. Spin–orbit coupling is left out, and may narrow that gap by up to a few tenths of an eV. DD-RSH-CAM's share of exact exchange falls from 100% at short range to 6% at long range, which is the inverse of the crystal's electronic permittivity, and is half way between at 0.4 Å.", "With r²SCAN+rVV10, VASP also relaxed the states that are stable or nearly so in a larger supercell, of 128 atoms whose images lie 18.4 Å apart, and corrected them likewise. That changed their energies by +0.01 eV at +1 and +0.01 eV at 0. DD-RSH-CAM wasn't run in that cell, and its energies at those charges are given the same changes.", "As the Fermi level rises through the gap, the defect's charge goes from +1 to 0. (+1/0) is shallow: no deeper state of its electron was found, and a hydrogen-like model with a calculated band mass of 0.045 free-electron masses binds it by under 0.01 eV. No negative state was found to be stable in the gap.", "Counting from the valence-band top, the study from r²SCAN+rVV10's energies, in HSE06's gap of 0.4 eV, has (+1/0) shallow, under 0.01 eV from the conduction-band bottom by a hydrogen-like model.", "At a charge of +1, it has 4 Sb at 2.80 Å, where In had 4 Sb at 2.82 Å.", "The defect's own relaxation in DD-RSH-CAM gained 0.01 eV at +1, 0.01 eV at 0, 0.01 eV at −1, 0.06 eV at −2 and 0.03 eV at −3.", "A DX centre isn't ruled out, since the search has missed that deep state of charge −1 in other such donors. With so narrow a gap in r²SCAN the bands are far from parabolic, so the band mass is rough, and so is a shallow level's depth. Only the nearest neighbours are listed, so longer bonds may be left out.", "The remaining notes are on the crystal's structure and ground state.", "In r²SCAN+rVV10, a gap as narrow as this crystal's is often half the real one, or less."]}, "run_times": {"this_property": ["Our DFT code, r²SCAN DFPT permittivity and Born charges with their ground state (2 atoms, 8×8×8 k-mesh, 13×13×13 k-mesh for the density and further k-points of its own for the field's response): 20 s on 4 vCPUs (Intel Xeon).", "Our DFT code, RPA@r²SCAN dielectric matrix at one q-point with its ground state (2 atoms, 2×2×2 k-mesh, 622 empty bands, 150 eV screening cutoff): 5 s on 4 vCPUs (Intel Xeon).", "Our DFT code, DD-RSH-CAM single point (2 atoms, 6×6×6 k-mesh): 8 s on 16 vCPUs (Intel Xeon).", "Our DFT code, DD-RSH-CAM's screened stand-in single point with band energies (2 atoms, 6×6×6 k-mesh, bands at 2 k-points): 13 s on 16 vCPUs (Intel Xeon).", "Our DFT code, r²SCAN single point, 2 runs (2 atoms): 3 s (8×8×8 k-mesh) and 7 s (5×5×5 k-mesh) on 4 vCPUs (Intel Xeon).", "Our DFT code, r²SCAN single point with band energies, 4 runs (2 atoms, 7×7×7 k-mesh): from 4 s (bands at 4 k-points) to 12 s (bands at 2 k-points) on 4 vCPUs (Intel Xeon), summing to 30 s.", "Our DFT code, HSE06 single point (2 atoms, 6×6×6 k-mesh): 5 s on 16 vCPUs (Intel Xeon).", "Our DFT code, HSE06 single point with band energies, 3 runs (2 atoms, 6×6×6 k-mesh, bands at 2 k-points): 9 to 46 s each on 16 vCPUs (Intel Xeon), summing to 65 s.", "Our DFT code, r²SCAN DFPT permittivity and Born charges with their ground state (2 atoms, 5×5×5 k-mesh): 37 s on 4 vCPUs (Intel Xeon).", "Our DFT code, r²SCAN DFPT Γ-point phonons with their ground state (2 atoms, 5×5×5 k-mesh): 40 s on 4 vCPUs (Intel Xeon).", "pydefect, finite-size charge corrections, 30 runs: 2 to 3 s each on 4 vCPUs, summing to 64 s.", "Its runs, timed or not, include those on the perfect crystal, and the semilocal search for the defect's structures."]}}